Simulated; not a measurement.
{"formula": "NiSb2O6", "space_group": "P321", "property": "Bader charges", "method": {"name": "r²SCAN+U (U = 2.4 eV on Ni), with Bader's analysis of the density", "program": "our DFT code", "known_error": "In our tests on over 100 crystals, our DFT code's and VASP's mean charges of an element differed by 0.01 e in the median, and by about 0.3 e at most, in perchlorates, where our DFT code's match a calculation with all the electrons."}, "notes": ["A Bader charge is not an oxidation state: in a salt it's usually smaller, and in an alloy it also counts how the atoms share the space.", "Our own script averages the atoms' charges, and gives any maximum of the density on a bond between two like atoms of a non-metal or metalloid to those atoms.", "The values leave out spin–orbit coupling.", "The remaining notes are on the crystal's structure and ground state.", "In our tests on oxides of divalent Mn or Ni, the gap in r²SCAN with a U was mostly too narrow, by up to 1.8 eV.", "r²SCAN+U can choose the wrong magnetic order, or give one to a crystal that really has none."], "caution": "The crystal's structure or ground state is in some doubt; see the notes after the results.", "values": {"mean_charges_e": {"Ni": 1.37, "Sb": 3.11, "O": -1.27}, "mean_basin_volumes_Å3": {"Ni": 8.2, "Sb": 9.0, "O": 11.8}}, "structure": {"cell": {"a": 8.682, "c": 4.467}, "sites": [["Ni", "1a", 0, 0, 0], ["Ni", "2d", "1/3", "2/3", 0.4962], ["Sb", "3e", 0.3512, 0, 0], ["Sb", "3f", 0.6855, 0, 0.5], ["O", "6g", 0.1047, 0.2274, 0.2372], ["O", "6g", 0.1059, 0.5659, 0.2543], ["O", "6g", 0.2163, 0.439, 0.7389]], "relaxed_in": "r²SCAN+U (U = 2.4 eV on Ni)", "starting_structure": "a calculated one from the Alexandria database"}, "ground_state": {"method": "r²SCAN+U", "program": "our DFT code", "energy_above_hull_meV_per_atom": 60, "magnetic_order": "ferrimagnetic", "kind_of_order_is_decided_in_this_method": false}, "notes_on_the_results": {"notes": ["The remaining notes are on the crystal's structure and ground state.", "The crystal lies 60 meV per atom above another structure of this formula, one from the Materials Project in space group P4_2/mnm.", "The magnetic order is undecided, since the lowest states are too close to rank with confidence."]}, "run_times": {"this_property": ["Our DFT code, r²SCAN+U single point with Bader charges (27 atoms, 180 k-points, spin-polarised): 2.1 min on 16 vCPUs (Intel Xeon)."]}}